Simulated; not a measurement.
{"formula": "C8H18Cl3O5Pr", "space_group": "P-1", "property": "Bader charges", "method": {"name": "r²SCAN+rVV10, with Bader's analysis of the density", "program": "our DFT code", "known_error": "In our tests on ten compounds of lanthanides with 4f in the core, our DFT code's charge on the lanthanide was 0.03 to 0.08 e higher than VASP's, and no other element's differed by more."}, "notes": ["Sites are numbered by element in the order of the structure's list, and are given only where an element's atoms differ by 0.05 e or more.", "A Bader charge is not an oxidation state: in a salt it's usually smaller, and in an alloy it also counts how the atoms share the space.", "Our own script averages the atoms' charges, and gives any maximum of the density on a bond between two like atoms of a non-metal or metalloid to those atoms.", "The remaining notes are on the crystal's structure and ground state.", "Pr is calculated as trivalent, with its 4f electrons held in the core, so their moment and levels are left out. Its PAW file is pslibrary's, regenerated with an added f projector that was set by agreement with VASP.", "Pr's filled 4f level can really lie above the anions' bands, and narrow the gap greatly.", "The gap in r²SCAN+rVV10 is usually too narrow, unless a real 4f level lies inside it."], "structure": {"cell": {"a": 8.384, "b": 9.32, "c": 9.5, "alpha": 86.28, "beta": 72.52, "gamma": 78.02}, "sites": [["Pr", "2i", 0.0067, 0.2973, 0.1655], ["H", "2i", -0.0011, 0.8931, 0.4517], ["H", "2i", 0.1092, 0.74, 0.3368], ["H", "2i", 0.1326, 0.3758, 0.5795], ["H", "2i", 0.1448, 0.0647, 0.8119], ["H", "2i", 0.1583, 0.8848, 0.0125], ["H", "2i", 0.1965, 0.5105, 0.3392], ["H", "2i", 0.2337, 0.2072, 0.4836], ["H", "2i", 0.264, 0.3556, 0.8717], ["H", "2i", 0.3036, 0.8744, 0.4028], ["H", "2i", 0.3303, 0.6899, 0.4721], ["H", "2i", 0.3394, 1, 0.8554], ["H", "2i", 0.3699, 0.9825, 0.5845], ["H", "2i", 0.3864, 0.4041, 0.3672], ["H", "2i", 0.3875, 0.4706, 0.0707], ["H", "2i", 0.427, 0.8075, 0.6645], ["H", "2i", 0.4717, 0.1437, 0.9966], ["H", "2i", 0.4562, 0.6652, 0.8765], ["H", "2i", 0.4715, 0.7135, 0.1297], ["C", "2i", 0.0815, 0.7847, 0.4471], ["C", "2i", 0.1624, 0.3189, 0.475], ["C", "2i", 0.2421, 0.7958, 0.4799], ["C", "2i", 0.243, 0.9676, 0.8152], ["C", "2i", 0.2643, 0.3987, 0.3504], ["C", "2i", 0.322, 0.9001, 0.6651], ["C", "2i", 0.4232, 0.3546, 0.0963], ["C", "2i", 0.4345, 0.2592, 0.9707], ["O", "2i", 0.0078, 0.3083, 0.4439], ["O", "2i", 0.168, 0.8588, 0.9111], ["O", "2i", 0.1908, 0.8504, 0.6274], ["O", "2i", 0.2709, 0.2775, 0.9461], ["O", "2i", 0.2905, 0.3173, 0.2199], ["Cl", "2i", 0.0683, 0.6012, 0.1094], ["Cl", "2i", 0.192, 0.0105, 0.1752], ["Cl", "2i", 0.313, 0.5152, 0.7103]], "relaxed_in": "r²SCAN+rVV10", "starting_structure": "a measured one from the Crystallography Open Database"}, "values": {"mean_charges_e": {"Pr": 2.27, "H": 0.12, "C": 0.46, "O": -1.17, "Cl": -0.75}, "charges_of_unlike_sites_e": {"H1": 0.05, "H2": 0.07, "H3": 0.09, "H4": 0.05, "H5": 0.62, "H6": 0.05, "H7": 0.02, "H8": 0.62, "H9": 0.06, "H10": 0.07, "H11": 0.07, "H12": 0.02, "H13": 0.08, "H14": 0.05, "H15": 0.04, "H16": 0.06, "H17": 0.07, "H18": 0.05, "C1": 0.45, "C2": 0.46, "C3": 0.45, "C4": 0.48, "C5": 0.45, "C6": 0.49, "C7": 0.44, "C8": 0.48, "O1": -1.14, "O2": -1.2, "O3": -1.15, "O4": -1.2, "O5": -1.15}, "mean_basin_volumes_Å3": {"Pr": 17.6, "H": 5.9, "C": 7.5, "O": 12.5, "Cl": 30.9}}, "ground_state": {"method": "r²SCAN+rVV10", "program": "our DFT code", "energy_above_hull_meV_per_atom": 167, "magnetic_order_without_4f_moments": "none"}, "notes_on_the_results": {"notes": ["The basins leave out 2% of the cell, where the density is under 0.001 electrons per bohr³."]}, "run_times": {"this_property": ["Our DFT code, r²SCAN+rVV10 single point with Bader charges (70 atoms, 72 k-points): 42 s on 16 vCPUs (AMD EPYC)."]}}